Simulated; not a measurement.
{"formula": "MgB2", "space_group": "P6/mmm", "property": "a first look at the phonon spectrum and its stability", "method": {"name": "harmonic phonons in a learned potential, starting from the crystal as relaxed in r²SCAN", "program": "the learned potential PET-OMat", "settings": {"potential": "PET-OMat"}, "run_in": "PET-OMat", "by_quantity": ["standard entropy: PET-OMat, harmonic, on a structure that the potential relaxed and DFT didn't, at 298 K", "heat capacity: PET-OMat, harmonic, at constant volume, on a structure that the potential relaxed and DFT didn't, at 298 K", "highest phonon at Γ without LO–TO splitting: PET-OMat, harmonic, on a structure that the potential relaxed and DFT didn't"], "in_general": "The potential, and not DFT, relaxes the crystal. Force constants come from moving each atom in a supercell. A potential has no electric fields or spins, so the LO–TO splitting is missing. In PET-MAD, 14 of 217 non-magnetic crystals known at room temperature have imaginary modes, and nine in ten of the stable ones' entropies lie within 8% of measured ones (CRC Handbook; Robie and Hemingway, 1995). The potential gives the forces, and no DFT is run. Our own scripts relax the crystal, and find the force constants and frequencies at the calculated wavevectors. phonopy interpolates, and the scripts sum over its modes."}, "notes": ["Dispersion: every mode's frequency in cm⁻¹ along three lines from Γ, in the reciprocal axes of the conventional cell, up to the wave that doubles the primitive cell. A point with * is interpolated."], "structure": {"cell": {"a": 3.068, "c": 3.514}, "sites": [["Mg", "1a", 0, 0, 0], ["B", "2d", "1/3", "2/3", 0.5]], "relaxed_in": "r²SCAN", "starting_structure": "a measured one from the Crystallography Open Database"}, "values": {"has_no_imaginary_phonon_by_a_learned_potential": true, "lowest_optical_phonon_at_Γ_(negative_if_imaginary)_by_a_learned_potential_in_cm⁻¹": 325, "highest_phonon_at_Γ_without_the_LO_shift_by_a_learned_potential_in_cm⁻¹": 686, "lowest_phonon_among_the_waves_that_double_the_cell_(negative_if_imaginary)_by_a_learned_potential_in_cm⁻¹": 221, "most_imaginary_phonon_(negative_or_0_if_there_is_none)_by_a_learned_potential_in_cm⁻¹": 0, "top_of_the_phonon_spectrum_by_a_learned_potential_in_cm⁻¹": 820, "mean_phonon_frequency_by_a_learned_potential_in_cm⁻¹": 488, "ratio_of_the_lowest_phonon_gap's_upper_edge_to_its_lower_(1_if_there_is_no_gap)_by_a_learned_potential": 1, "zero-point_energy_by_a_learned_potential_in_meV_per_atom": 90.7, "vibrational_entropy_at_298_K_by_a_learned_potential_in_J/(K·mol_of_atoms)": 11.4, "harmonic_heat_capacity_at_298_K_by_a_learned_potential_in_J/(K·mol_of_atoms)": 16.0}, "notes_on_the_results": {"notes": ["Harmonic phonons in the learned potential PET-OMat, which learned PBE, from moving each atom in a supercell at least 12 Å across. The potential itself relaxed the crystal, to 9.62 Å³ per atom, and every value here is for that structure, which DFT didn't relax.", "Stability: no mode is imaginary at the wavevectors that were calculated, and the interpolation finds none between them, though it can miss a weak instability to a uniform strain.", "At Γ the optical modes are at 325 (×2), 386, 576 (×2) and 686 cm⁻¹. The whole spectrum's top is 820 cm⁻¹.", "On the zone's boundary, where a wave doubles the cell, the lowest mode at each point is 221 cm⁻¹ at A, 254 cm⁻¹ at M and 262 cm⁻¹ at L. The softest has 100% of its kinetic energy on Mg, and moves the atoms mostly perpendicular to c. Mg moves furthest.", "The spectrum has no gap wider than 6 cm⁻¹.", "The mean frequency is 488 cm⁻¹. By element it is 276 for Mg and 594 for B. At 298 K the root-mean-square displacement along one axis, averaged over all directions, is 0.072 Å for Mg and 0.063 Å for B.", "The zero-point energy is 90.7 meV per atom, and the vibrational free energy, with it, is 78 meV per atom at 298 K, 20 at 600 K and −110 at 1000 K. At 298 K the entropy is 11.4 and the heat capacity at constant volume 16.0 J/(K·mol of atoms), which is 64% of 3R. These leave out anharmonicity, thermal expansion and any part of the electrons or spins.", "Along (ζ, 0, 0), ζ = 0: 0 (×3), 325 (×2), 386, 576 (×2), 686; ζ = 1/8*: 79, 125, 180, 346, 378, 378, 624, 638, 679; ζ = 1/4: 162, 203, 277, 363, 394, 510, 647, 701, 744; ζ = 3/8*: 234, 242, 325, 374, 437, 582, 642, 730, 791; ζ = 1/2: 254, 257, 341, 411, 457, 526, 727, 739, 754.", "Along (ζ, ζ, 0), ζ = 0: as above; ζ = 1/6*: 187, 227, 291, 362, 444, 527, 630, 717, 776; ζ = 1/4: 252, 271, 319, 391, 544, 574, 631, 745, 799; ζ = 1/3*: 264, 303 (×2), 460 (×2), 691, 704 (×2), 749; ζ = 1/2: 254, 257, 341, 411, 457, 526, 727, 739, 754.", "Along (0, 0, ζ), ζ = 0: as above; ζ = 1/8*: 60 (×2), 139, 318 (×2), 401, 572 (×2), 689; ζ = 1/4: 118 (×2), 242, 298 (×2), 446, 561 (×2), 703; ζ = 3/8*: 173 (×2), 265 (×2), 297, 497, 548 (×2), 729; ζ = 1/2: 221 (×2), 226 (×2), 313, 520, 542 (×2), 743."]}, "run_times": {"this_calculation": ["The learned potential PET-OMat, relaxation, and finite-displacement phonons in a supercell (192 atoms, 18 displacements): 16 s on 4 vCPUs (AMD EPYC).", "phonopy, phonon spectrum and thermal properties from given force constants (3 atoms): 2 s on 4 vCPUs (Intel Xeon).", "phonopy, phonon dispersion from given force constants (3 atoms): 2 s on 4 vCPUs (Intel Xeon).", "Together these used 80 vCPU-seconds."]}}